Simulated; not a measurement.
{"formula": "Rb2CuPu3O12", "space_group": "P-1", "property": "band gap", "method": {"name": "HSE06, without phonons or spin–orbit coupling", "program": "dft", "known_error": "We have no test on such magnets, and in our tests on four magnetic dioxides of actinides HSE06 missed the measured gap by 0.3 eV on average."}, "notes": ["The least direct gap is taken within one spin.", "HSE06 can hold up moments and open a false gap in a compound of more than divalent copper that is really a metal.", "Spin–orbit coupling, which is left out, splits a partly filled f shell, and may change this gap markedly.", "Coordinates of k are in the reciprocal axes of the conventional cell.", "The remaining notes are on the crystal's structure and ground state.", "A partly filled 5f shell has several states in r²SCAN, and a calculation can end in one that is up to 0.1 eV per atom above the lowest, with another gap and another ranking of the magnetic orders. An order of the 5f electrons can distort a crystal far more here than it really does: in our tests it strained a cubic one by 3.5%.", "r²SCAN puts the filled 5f levels of plutonium too high and the empty ones too low, so the real gap may be much wider than r²SCAN's, as it was by 1.5 to 2 eV in our tests of three dioxides.", "r²SCAN can choose the wrong magnetic order, or give one to a crystal that really has none."], "caution": "The crystal's structure or ground state is in some doubt; see the notes after the results.", "structure": {"cell": {"a": 7.139, "b": 7.211, "c": 7.615, "alpha": 64.85, "beta": 64.57, "gamma": 65.44}, "sites": [["Rb", "2i", 0.399, 0.3758, 0.3302], ["Cu", "1a", 0, 0, 0], ["Pu", "1b", 0, 0, 0.5], ["Pu", "1c", 0, 0.5, 0], ["Pu", "1d", 0.5, 0, 0], ["O", "2i", 0.0577, 0.7001, 0.0559], ["O", "2i", 0.0737, 0.6567, 0.7138], ["O", "2i", 0.0787, 0.0912, 0.6388], ["O", "2i", 0.3025, 0.9204, 0.3353], ["O", "2i", 0.3086, 0.9469, 0.9299], ["O", "2i", 0.339, 0.317, 0.9576]], "relaxed_in": "r²SCAN", "starting_structure": "a calculated one from the Alexandria database"}, "values": {"band_gap_eV": 2.36, "gap_type": "indirect", "valence_top_at": "zone-boundary point k = (0.5, 0, 0)", "conduction_bottom_at": "zone-boundary point k = (0.5, 0.5, 0.5)", "least_direct_gap_eV": 2.48, "least_direct_gap_at": "zone-boundary point k = (0.5, 0, 0.5)", "band_gap_with_spin_orbit_eV": null}, "ground_state": {"method": "r²SCAN", "program": "dft", "energy_above_hull_meV_per_atom": 71, "band_gap_eV": 0.46, "band_gap_with_spin_orbit_eV": 0.43, "magnetic_order": "ferrimagnetic"}, "notes_on_the_results": {"notes": ["Both edges belong to the majority spin.", "HSE06 with spin–orbit coupling isn't set up here for magnets. The change that the coupling makes in r²SCAN would leave a gap of 2.33 eV, but what it does to this partly filled shell there needn't hold in HSE06.", "The remaining notes are on the crystal's structure and ground state.", "The crystal's relaxation began in space group R-3m with 18 atoms in the primitive cell, and didn't keep that symmetry.", "The ground state's moments on plutonium are the spins alone, without the orbital moments that spin–orbit coupling brings. The real moments on plutonium, and their order, may be quite different, or they may vanish.", "Against the structure on which the magnetic orders were first compared, the lowest one's relaxation strains the crystal by up to 4.9% and shifts atoms by up to 0.29 Å."]}, "run_times": {"this_property": ["HSE06 single point with band energies, 2 runs (18 atoms, 3×3×3 k-mesh, bands at 9 k-points, spin-polarised): 15 to 16 min each on 16 vCPUs (Intel Xeon).", "PBEsol+U single point, 2 runs (18 atoms, 12 k-points, spin-polarised): 31 to 47 s each on 4 vCPUs (Intel Xeon).", "PBEsol+U search for the lowest filling of the orbitals (18 atoms, 12 k-points, spin-polarised, light settings): 1.9 min on 4 vCPUs (Intel Xeon).", "Together these used 8.6 vCPU-hours."]}}